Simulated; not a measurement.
{"property": "XPS core-level shifts at a defect", "host": "rhombohedral LaAlO₃", "formula": "LaAlO3", "space_group": "R-3c", "defect": "F on a site of O next to an interstitial H", "symbol": "F_O–H_i(0)", "charge": 0, "series": ["Core-level shifts of F in rhombohedral LaAlO₃", "Core-level shifts of the host's atoms around a guest on a site of O next to an interstitial H in rhombohedral LaAlO₃"], "method": "Every value is calculated by DFT, and not measured, in the plane-wave PAW program VASP 6.6.1. The cell has 160 sites, on a lattice from r²SCAN in our DFT code, with one mean-value k-point, a cutoff of 410 eV and the PAW files Al_GW, F, H, La and O. The start is the lowest state of this charge in an earlier search of many sites, shapes and spins, in r²SCAN and HSE06. Its relaxation is in the meta-GGA r²SCAN, as a closed shell. That state's bonds, charges and core levels are used to choose at most three atoms, within 5.5 Å of the defect. On that structure, r²SCAN, the screened hybrid HSE06 and the GGA PBEsol give each one's binding energy as the difference of two total energies (ΔSCF), without and with a whole core hole. Its electron leaves the cell, the valence electrons relax, and the atoms and the other core electrons are held. The hole has no spin, and there is no spin–orbit coupling. Such an energy holds a constant of the PAW file, so only its shift is given, from a reference in the same supercell. Our own code aligns each cell with the perfect one by its far atoms' core levels, and takes out the potential of a charged defect's images, as Kumagai and Oba's point charges (Phys. Rev. B 89, 195205) in the crystal's calculated static permittivity. Bader charges are from critic2, with the smooth valence density summed in the whole density's basins, so they can differ from all-electron ones. The warm-ups start from neutral atoms' density, which in a charged cell draws a harmless warning from VASP's mixer (BRMIX).", "definitions": "A positive shift is to a higher binding energy. It's that between two peaks of one sample, with one Fermi level, in the limit of few defects. A defect that moves the Fermi level also moves all the peaks together, which isn't counted. A charged defect's own potential is counted, with no screening by free carriers or by a nearby defect of the other sign. The initial-state part is from the Kohn–Sham core level in the ground state, and the screening part is the rest, which is negative where the electrons screen the hole better than at the reference. The final state is the one that an SCF with a closed shell reached, and there are no satellites, widths or intensities. Few atoms lie beside a dilute defect, so a shift doesn't show that its peak could be seen. A small v is a vacancy.", "lab_check": "This method missed its lab check, whose mark was a mean miss of 25%. On 36 shifts of a host's atom with one or two known bonds changed, r²SCAN's mean miss was 0.63 eV, or 56% of the measured shifts' mean size (59% in HSE06 and 52% in PBEsol). Of the 34 that were measured at 0.3 eV or more, it gave 33 the right sign and 1 almost no shift, but it gave the smaller shift of Si–H in silicon the wrong sign. All are lines of O, C, Si, Ge or As, so no metal's line was checked, and none was measured at a lone defect in a bulk crystal. They are of the same bond at a surface, at an interface or in a film, where its strain, screening and charge differ. Our shift was too large in 13 of the 14 where our defect was charged (mostly O–H), and too small in 15 of the 22 where it was neutral. On 6 shifts between two forms of a guest, mostly in heavily doped or implanted samples, r²SCAN's mean miss was 2.55 eV (89%), with every sign right. Most of that miss is from two shifts in SiO₂ between forms of opposite charge, which it made about 2.5 times too large.", "known_error": "In our tests in r²SCAN, a cell about twice as large moved 35 shifts at 16 charged defects by a mean 0.02 eV (1.5% of their mean size) and at most 0.08, and 12 shifts at 6 neutral ones by a mean 0.04 eV (6%) and at most 0.15, at a deep defect in silicon. A cutoff of 600 eV with harder PAW files for the light elements moved 20 shifts by a mean 0.01 eV (0.7%). Like atoms' core levels in the perfect cells differ by up to 0.04 eV, and mostly by under 0.01, so a shift of under 0.1 eV means little. Searching 61 defects again, with three times the random moves, found a lower state at 7 of their 183 stable charges (4%).", "notes": ["H has no core level.", "In our tests on a few gas molecules, the frozen core of this PAW file for Al put two Al 2p shifts a mean 0.15 eV (12%) off all-electron ΔSCF's in PySCF."], "lines": [{"line": "F 1s", "atom": "F1", "which": "the defect's own F", "neighbours_in_r²SCAN": "1 Al at 1.85 Å, 1 O at 2.34 Å and 3 La at 2.35 to 3.13 Å", "Bader_charge_in_r²SCAN_e": -0.88, "against": "the line of F_O(+1) in the same crystal", "shift_eV": {"r²SCAN": -1.07, "HSE06": -1.08, "PBEsol": -0.98}, "agreement_between_methods": "The three methods agree on the sign. They span 0.10 eV, or 10% of their mean size.", "parts_in_r²SCAN_eV": {"initial_state": -1.0, "screening": -0.07}, "alignment_and_images_included_in_r²SCAN_eV": -0.11, "reference_sites_in_r²SCAN": [{"neighbours": "2 Al at 2.02 Å and 4 La at 2.60 to 2.90 Å", "Bader_charge_e": -0.91}]}, {"line": "Al 2p", "atom": "Al3", "which": "the Al whose bonds the defect changes most, or one of several such, which is on or near a site of its own, 1.8 Å from the nearest part of the defect", "neighbours_in_r²SCAN": "1 H at 1.80 Å, 5 O at 1.85 to 1.97 Å and 1 F at 2.41 Å", "Bader_charge_in_r²SCAN_e": 2.5, "against": "the line of Al in the perfect crystal", "shift_eV": {"r²SCAN": 0.02, "HSE06": 0.02, "PBEsol": 0.01}, "agreement_between_methods": "The three methods agree that it's within 0.1 eV of zero. They span 0.01 eV.", "parts_in_r²SCAN_eV": {"initial_state": 0.15, "screening": -0.13}, "alignment_and_images_included_in_r²SCAN_eV": 0.0, "reference_sites_in_r²SCAN": [{"neighbours": "6 O at 1.90 Å", "Bader_charge_e": 2.52}]}, {"line": "O 1s", "atom": "O5", "which": "the O whose bonds the defect changes most, or one of several such, which is on or near a site of its own, 2.1 Å from the nearest part of the defect", "neighbours_in_r²SCAN": "2 Al at 1.87 to 1.94 Å and 4 La at 2.34 to 3.15 Å", "Bader_charge_in_r²SCAN_e": -1.51, "against": "the line of O in the perfect crystal", "shift_eV": {"r²SCAN": -0.41, "HSE06": -0.44, "PBEsol": -0.36}, "agreement_between_methods": "The three methods agree on the sign. They span 0.08 eV, or 20% of their mean size.", "parts_in_r²SCAN_eV": {"initial_state": -0.33, "screening": -0.08}, "alignment_and_images_included_in_r²SCAN_eV": 0.0, "reference_sites_in_r²SCAN": [{"neighbours": "2 Al at 1.90 Å and 4 La at 2.52 to 2.85 Å", "Bader_charge_e": -1.55}]}], "structure_in_r²SCAN": {"shape": "One F lies 0.78 Å from a 6-fold site of O, with 1 Al at 1.85 Å, 1 H at 1.91 Å, 1 O at 2.34 Å and 2 La at 2.35 to 2.48 Å. One H lies between the sites, with 1 Al at 1.80 Å, 1 F at 1.91 Å, 1 O at 2.06 Å and 2 La at 2.15 to 2.16 Å. Those two atoms are 1.91 Å apart.", "largest_force_eV_per_Å": 0.03, "triplet_above_the_closed_shell_at_this_structure_and_k_point_eV": 4.1, "nearest_and_most_shifted_atoms": {"columns": "atom, x, y and z (Å from the defect's middle), Bader charge (e), and initial-state shift (eV; Al 2p, F 1s, La 3d and O 1s) from its own site in the perfect crystal, or for one of the defect's own atoms from its reference", "rows": ["F1 -0.331 -0.845 -0.298 -0.88 -1.00", "H2 0.331 0.845 0.298 -0.60 –", "Al3 1.399 0.613 -1.129 +2.50 +0.15", "Al4 -1.475 -1.176 1.112 +2.52 +0.14", "O5 1.738 2.266 -0.181 -1.51 -0.33", "La6 -1.402 2.081 -0.035 +2.10 -0.29", "La7 1.338 0.509 2.176 +2.10 -0.35", "O8 -1.460 -2.839 0.175 -1.54 -0.30", "La9 -1.434 -1.086 -2.360 +2.16 -0.12", "La10 1.325 -2.666 -0.036 +2.17 +0.01", "O11 2.485 -0.415 0.001 -1.56 +0.14", "O12 1.215 -0.973 -2.289 -1.55 -0.17", "O13 0.050 1.418 -2.145 -1.56 +0.14", "O14 -1.472 0.499 2.039 -1.55 +0.03", "O15 -2.827 -0.482 -0.017 -1.55 +0.00", "O16 0.061 -1.681 2.099 -1.56 +0.01", "La17 4.062 2.063 -0.038 +2.13 -0.35", "La18 -1.382 -4.200 2.171 +2.14 -0.19", "O19 2.590 4.629 -0.028 -1.54 -0.19"]}, "references": {"F_O(+1)": "One F lies on a 6-fold site of O, with 2 Al at 2.02 Å and 2 La at 2.60 to 2.73 Å."}, "primitive_cell_Å": ["-2.6844 1.5498 4.3704", "-2.6844 -1.5498 -4.3704", "0.0000 -3.0997 4.3704"], "supercell_matrix": [[-1, 1, -1], [-1, 1, 3], [3, 1, -1]], "nearest_image_Å": 13.1}, "run_times": ["r²SCAN relaxation in VASP, with core levels and a triplet's single point, 2 runs (160 to 161 atoms): 1,099 to 2,642 s each on 16 vCPUs (AMD EPYC).", "r²SCAN relaxation of the perfect cell in VASP, with core levels (160 atoms): 335 s on 16 vCPUs (Intel Xeon).", "r²SCAN single point in VASP, and its Bader charges in critic2, 3 runs (160 to 161 atoms): 338 to 977 s each on 16 vCPUs (AMD EPYC, Intel Xeon).", "r²SCAN single points without a core hole and with each, in VASP, from a semilocal warm-up, 4 runs (160 to 161 atoms): 584 to 3,464 s each on 16 vCPUs (AMD EPYC, Intel Xeon).", "HSE06 single point without a core hole, in VASP, from a semilocal warm-up, 3 runs (160 to 161 atoms): 1,939 to 2,458 s each on 16 vCPUs (AMD EPYC).", "HSE06 single point with a core hole, in VASP, from a semilocal warm-up, 6 runs (160 to 161 atoms): 1,308 to 3,417 s each on 16 vCPUs (AMD EPYC, Intel Xeon).", "PBEsol single points without a core hole and with each, in VASP, from a semilocal warm-up, 4 runs (160 to 161 atoms): 439 to 841 s each on 16 vCPUs (AMD EPYC, Intel Xeon).", "PBEsol single point without a core hole, in VASP, from a semilocal warm-up (160 atoms): 353 s on 16 vCPUs (AMD EPYC)."]}